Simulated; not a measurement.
{"formula": "Sc2In", "space_group": "P6_3/mmc", "property": "surface energy and work function", "of": {"face": "(0 0 0 1)", "terminations": ["Sc, with ScIn at 1.57 Å beneath it as cut", "ScIn, with Sc at 1.57 Å beneath it as cut"]}, "method": {"name": "r²SCAN on a slab", "program": "dft", "known_error": "In our r²SCAN tests on four faces of Fe and Ni, work functions were 0.25 to 1.0 eV too low, and Fe's mean surface energy matched measurement; other magnets' are untested."}, "notes": ["Those differ slightly, which adds to the error of any difference between the runs, and can by itself fail a check.", "The slab was started in the crystal's magnetic order, and no other was tried at the face.", "The surface stress is rough: in our test on one face of a metal, it went from 0.8 to 1.9 N/m with the mesh and the thickness.", "The moments are sizes, for each element's outermost atoms, however deep those lie. Each is within a sphere whose radius is about 0.4 of its atom's shortest bond, so a change in that bond at the face changes the value by that alone.", "The cut breaks 22.8 Sc–In (3.15 to 3.30 Å) and 18.2 Sc–Sc (3.15 to 3.30 Å) bonds per nm², for the two new faces together.", "The slab's two sides differ, so its energy and stress are their means, and any pair of numbers is in the order of the terminations.", "The slab is bare and stoichiometric. A learned potential (PET-OMat) chose its cut and starting positions, from which r²SCAN relaxed it, with its middle held. A reconstruction may have been missed, and no other thickness was tried.", "The remaining notes are on the crystal's structure and ground state.", "r²SCAN can give a metal moments that are too large, or that the real one lacks, and can choose the wrong order."], "caution": "The crystal's structure or ground state is in some doubt; see the notes after the results.", "structure": {"cell": {"a": 5.034, "c": 6.296}, "sites": [["Sc", "2a", 0, 0, 0], ["Sc", "2c", "1/3", "2/3", 0.25], ["In", "2d", "1/3", "2/3", 0.75]], "relaxed_in": "r²SCAN", "starting_structure": "a calculated one from the Materials Project", "slab": {"atoms": 12, "thickness_A": 12.6, "surface_cell": {"a": 5.03, "b": 5.03, "gamma": 120.0}}}, "values": {"mean_surface_energy_J_per_m2": 1.33, "work_function_eV": [2.69, 3.88], "mean_tensile_surface_stress_averaged_over_directions_N_per_m": 0.8, "outer_atoms_move_out_from_slab_middle_A": [{"Sc": -0.15}, {"Sc": -0.01, "In": -0.14}], "moment_within_spheres_of_topmost_atoms_μB": [{"Sc": 0.67}, {"Sc": 0.03}], "their_moment_within_spheres_in_the_crystal_μB": [{"Sc": 0.42}, {"Sc": 0.23}]}, "ground_state": {"method": "r²SCAN", "program": "dft", "energy_above_hull_meV_per_atom": 0, "magnetic_order": "ferromagnetic", "kind_of_order_is_decided_in_this_method": false}, "notes_on_the_results": {"notes": ["Another cut of this face gives 1.38 J/m².", "The remaining notes are on the crystal's structure and ground state.", "The magnetic order is undecided, since the lowest states are too close to rank with confidence."]}, "run_times": {"this_property": ["The learned potential PET-OMat, first guess at the structure, which DFT may not use (6 atoms): 12 s on 4 vCPUs (AMD EPYC).", "The learned potential PET-OMat, screening and relaxations of candidate slabs, 3 runs (at most 96 atoms): from 19 s (1 face) to 2.7 min (13 faces) on 16 vCPUs, summing to 3.7 min.", "r²SCAN relaxation in a fixed cell, 5 runs (spin-polarised, cell with vacuum): from 23 s (12 atoms, 64 k-points, 4 steps) to 3.5 min (36 atoms, 24 k-points, 5 steps) on 16 vCPUs (AMD EPYC), summing to 10 min.", "r²SCAN single point, 8 runs (spin-polarised): from 33 s (6 atoms, 1,638 k-points) to 3.5 min (36 atoms, 54 k-points, cell with vacuum) on 16 vCPUs (AMD EPYC), summing to 10 min.", "r²SCAN single point, 2 runs (6 atoms, spin-polarised): 34 s (11×11×11 k-mesh) and 92 s (1,485 k-points) on 4 vCPUs (AMD EPYC).", "r²SCAN relaxation in a fixed cell (18 atoms, 48 k-points, spin-polarised, cell with vacuum, 4 steps): 3.4 min on 16 vCPUs (AMD EPYC).", "Together these used 7.5 vCPU-hours.", "These runs were for 5 cuts of its faces together."]}}